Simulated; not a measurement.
{"material": "amorphous NbTaO₅ on Si", "family": "amorphous insulators on silicon, germanium and other cubic channels", "design": {"channel": "Si", "host": "Nb", "guest": "Ta", "share": 0.5, "nitrogen": 0}, "what": "one periodic stack of amorphous NbTaO₅ and Si(001), with two interfaces", "formula": "Nb16Ta16O96Si88", "method": "A stack is periodic, with two abrupt interfaces on Si(001), and has no native oxide, interlayer, hydrogen or fixed charge. The insulator has just enough extra anions to take the electrons of the faces' cut bonds. The insulator was melted and quenched between the faces by the learned potential PET-MAD, with every mass set to 25 u, under restraints that keep the channel whole, its back bonds free of anions, the anions apart and the film unpolarised. Then r²SCAN relaxed it for up to about eight steps at one k-point, with the channel's inner planes held, and lined up the two sides by the potentials at their atoms. The insulator's edges are medians over 6 cells of the glass alone, which PET-MAD quenched and r²SCAN relaxed. They are from PBE0 with 1/ε∞ of exact exchange, in one snapshot of PET-MAD's zero-point and 300 K vibrations. The channel's edges are HSE06's at r²SCAN's lattice, with the valence edge raised as spin–orbit coupling raises r²SCAN's. The code is our DFT code, but for the channel's lattice and spin–orbit shift and the glass's ε∞, which are VASP's.", "check_against_measurements": {"summary": "This method failed its check, against internal photoemission from one group on 12 channels and photoemission from seven groups on silicon. Between channels, a change in the insulator's conduction edge over the channel's valence edge was 0.68 eV off (root mean square), where 0.5 was allowed and predicting no change gives 0.70. A change of insulator was 0.69 eV off for electrons, against 0.64, and 0.87 for holes, against 0.92. Without silica, both were about twice as far off as predicting no change. Against internal photoemission, the conduction edges of insulators other than silica lay 0.5 eV too low on silicon, on average, and 0.5 eV too high on germanium. Barriers for holes were 0.7 eV too high on average, and Al₂O₃'s and HfO₂'s on silicon 0.9 to 2.3 eV too high. Nine of the alloy channels weren't compared, SiGe among them. The channel's gap, which the barrier for electrons subtracts, is unchecked, as are the density, the permittivity and the bonds.", "properties": {}}, "caveats": ["The potential feels no long-range field, and it sets where the ions near the interface end up, and so the interface's dipole. Melting eight pairs again in r²SCAN moved their mean barriers by up to 0.7 eV, and the standard errors leave that out.", "A stack has a gap if r²SCAN gives it over 0.3 eV at its one k-point. The others are averaged in, and the mean is unsound if they are the majority.", "By our own rule, a cell is partly crystallised if its cations' strongest Bragg peak is over half a perfect crystal's. Glassy ones have 0.15 to 0.4 of it, and some lie between.", "The hybrid's gaps of these glasses can miss those of real films by about 2 eV either way. Silica's is 9.9 eV against a measured 8.9 (Afanas'ev and Stesmans, 2000)."], "against_photoemission": "This very pair wasn't compared. In the check's Ta₂O₅ on Si, the barrier for holes is 0.53 eV above one group's measured value. This design may miss by another amount.", "this_stack": {"electron_barrier_ev": -0.088, "hole_barrier_ev": 4.062, "r2scan_gap_at_one_k_point_ev": 0.278}, "mean_of_all_stacks": {"electron_barrier_ev": 0.325, "hole_barrier_ev": 3.646, "percent_with_a_gap": 60.0}, "partly_crystallised": false, "strongest_bragg_peak_of_the_cations": 0.301, "mean_atom_of_the_channel_faces": {"bonds_to_insulator_anions": 2.062, "bonds_to_insulator_cations": 0.0, "bonds_along_the_face": 0.0, "share_with_under_four_bonds": 0.0}, "largest_force_left_ev_angstrom": 0.108, "quench_ps": 14.1, "structure_from_learned_potential": {"lattice_angstrom": [[10.88, 0.0, 0.0], [0.0, 10.88, 0.0], [0.0, 0.0, 34.476]], "sites_fractional": [["Si", 0.0246, 0.0333, 0.3869], ["Si", 0.2297, 0.2357, 0.3938], ["Si", 0.9746, 0.482, 0.3959], ["Si", 0.2645, 0.7735, 0.3962], ["Si", 0.4747, 0.9799, 0.397], ["Si", 0.771, 0.2714, 0.3934], ["Si", 0.5248, 0.5343, 0.3897], ["Si", 0.7331, 0.7356, 0.3925], ["Si", 0.1234, 0.3812, 0.3563], ["Si", 0.3755, 0.1263, 0.3565], ["Si", 0.1286, 0.8776, 0.354], ["Si", 0.3723, 0.6348, 0.3546], ["Si", 0.6266, 0.3782, 0.355], ["Si", 0.875, 0.1353, 0.3516], ["Si", 0.6224, 0.8808, 0.3563], ["Si", 0.8755, 0.6255, 0.355], ["Si", 0.0044, 0.2569, 0.3143], ["Si", 0.2536, 0.0026, 0.3152], ["Si", 0.0012, 0.7508, 0.3161], ["Si", 0.2506, 0.5025, 0.3165], ["Si", 0.5006, 0.2506, 0.3167], ["Si", 0.7495, 0.0016, 0.316], ["Si", 0.5015, 0.7548, 0.3153], ["Si", 0.7513, 0.5012, 0.315], ["Si", 0.125, 0.125, 0.2761], ["Si", 0.375, 0.375, 0.2761], ["Si", 0.125, 0.625, 0.2761], ["Si", 0.375, 0.875, 0.2761], ["Si", 0.625, 0.125, 0.2761], ["Si", 0.875, 0.375, 0.2761], ["Si", 0.625, 0.625, 0.2761], ["Si", 0.875, 0.875, 0.2761], ["Si", 0.0, 0.0, 0.2367], ["Si", 0.25, 0.25, 0.2367], ["Si", 0.0, 0.5, 0.2367], ["Si", 0.25, 0.75, 0.2367], ["Si", 0.5, 0.0, 0.2367], ["Si", 0.75, 0.25, 0.2367], ["Si", 0.5, 0.5, 0.2367], ["Si", 0.75, 0.75, 0.2367], ["Si", 0.125, 0.375, 0.1972], ["Si", 0.375, 0.125, 0.1972], ["Si", 0.125, 0.875, 0.1972], ["Si", 0.375, 0.625, 0.1972], ["Si", 0.625, 0.375, 0.1972], ["Si", 0.875, 0.125, 0.1972], ["Si", 0.625, 0.875, 0.1972], ["Si", 0.875, 0.625, 0.1972], ["Si", 0.0, 0.25, 0.1578], ["Si", 0.25, 0.0, 0.1578], ["Si", 0.0, 0.75, 0.1578], ["Si", 0.25, 0.5, 0.1578], ["Si", 0.5, 0.25, 0.1578], ["Si", 0.75, 0.0, 0.1578], ["Si", 0.5, 0.75, 0.1578], ["Si", 0.75, 0.5, 0.1578], ["Si", 0.125, 0.125, 0.1183], ["Si", 0.375, 0.375, 0.1183], ["Si", 0.125, 0.625, 0.1183], ["Si", 0.375, 0.875, 0.1183], ["Si", 0.625, 0.125, 0.1183], ["Si", 0.875, 0.375, 0.1183], ["Si", 0.625, 0.625, 0.1183], ["Si", 0.875, 0.875, 0.1183], ["Si", 0.9965, 0.002, 0.0771], ["Si", 0.2485, 0.2476, 0.0778], ["Si", 0.0026, 0.4988, 0.0784], ["Si", 0.2489, 0.7477, 0.0776], ["Si", 0.4984, 0.9998, 0.0778], ["Si", 0.7533, 0.2462, 0.0791], ["Si", 0.5025, 0.5019, 0.0793], ["Si", 0.7502, 0.7497, 0.0765], ["Si", 0.1242, 0.3733, 0.0377], ["Si", 0.3772, 0.129, 0.0377], ["Si", 0.1192, 0.8728, 0.0386], ["Si", 0.3807, 0.6237, 0.0383], ["Si", 0.627, 0.3724, 0.0421], ["Si", 0.8703, 0.1245, 0.0353], ["Si", 0.6224, 0.8749, 0.0365], ["Si", 0.8795, 0.6213, 0.0382], ["Si", 0.9788, 0.2713, 0.9965], ["Si", 0.2675, 0.9792, 0.0016], ["Si", 0.9925, 0.7514, 0.9964], ["Si", 0.2862, 0.4667, 0.002], ["Si", 0.5073, 0.2632, 0.9971], ["Si", 0.7048, 0.0346, 0.9975], ["Si", 0.4767, 0.7714, 0.996], ["Si", 0.77, 0.473, 0.0022], ["O", 0.9646, 0.0301, 0.5015], ["O", 0.8205, 0.2604, 0.6495], ["O", 0.6016, 0.1387, 0.9918], ["O", 0.3915, 0.6561, 0.578], ["O", 0.179, 0.1264, 0.8902], ["O", 0.5021, 0.7595, 0.8613], ["Ta", 0.8934, 0.1795, 0.7654], ["O", 0.3655, 0.2173, 0.6882], ["O", 0.7898, 0.7539, 0.8953], ["Nb", 0.3887, 0.3302, 0.6457], ["Nb", 0.8821, 0.4713, 0.7183], ["O", 0.2172, 0.6947, 0.5165], ["Nb", 0.1392, 0.4841, 0.6573], ["O", 0.5267, 0.035, 0.4375], ["O", 0.7128, 0.6032, 0.8301], ["O", 0.0072, 0.2934, 0.5412], ["Ta", 0.7174, 0.4037, 0.6288], ["O", 0.6198, 0.0845, 0.8275], ["O", 0.1979, 0.7177, 0.4345], ["O", 0.6654, 0.2828, 0.8857], ["Nb", 0.4791, 0.7533, 0.7294], ["O", 0.0291, 0.5106, 0.7496], ["O", 0.9603, 0.0302, 0.7978], ["Nb", 0.3874, 0.0804, 0.719], ["O", 0.7933, 0.7914, 0.4317], ["O", 0.4359, 0.4663, 0.5161], ["O", 0.811, 0.6112, 0.7455], ["O", 0.3094, 0.8537, 0.9061], ["O", 0.2104, 0.3358, 0.6389], ["Ta", 0.4839, 0.6417, 0.6243], ["O", 0.8822, 0.8196, 0.9726], ["O", 0.5657, 0.3506, 0.6535], ["O", 0.124, 0.8981, 0.8523], ["O", 0.5051, 0.2685, 0.471], ["O", 0.6811, 0.8604, 0.7873], ["Ta", 0.7285, 0.693, 0.7861], ["O", 0.2635, 0.4479, 0.7082], ["O", 0.7835, 0.4946, 0.6721], ["O", 0.5489, 0.3178, 0.9527], ["O", 0.3708, 0.8749, 0.4072], ["O", 0.77, 0.9985, 0.6572], ["Ta", 0.6304, 0.4282, 0.9208], ["O", 0.9552, 0.9787, 0.425], ["Nb", 0.132, 0.0014, 0.7384], ["Nb", 0.7671, 0.1327, 0.6193], ["O", 0.0687, 0.4299, 0.9177], ["O", 0.37, 0.8751, 0.9913], ["O", 0.9874, 0.7714, 0.4819], ["Nb", 0.0048, 0.4594, 0.5644], ["O", 0.7142, 0.2008, 0.4302], ["O", 0.034, 0.2781, 0.7786], ["O", 0.2142, 0.5108, 0.7922], ["Nb", 0.4848, 0.1059, 0.575], ["O", 0.8284, 0.323, 0.7374], ["Ta", 0.0133, 0.8778, 0.8132], ["Ta", 0.0763, 0.4194, 0.808], ["O", 0.3199, 0.701, 0.7445], ["Nb", 0.0656, 0.2608, 0.9009], ["O", 0.5802, 0.7932, 0.6212], ["Ta", 0.6232, 0.1287, 0.4739], ["O", 0.2695, 0.6203, 0.8889], ["O", 0.2361, 0.4965, 0.4801], ["Nb", 0.427, 0.7043, 0.9012], ["O", 0.2068, 0.0119, 0.9594], ["Nb", 0.857, 0.6069, 0.8677], ["O", 0.0804, 0.6908, 0.9629], ["O", 0.0652, 0.5408, 0.6109], ["O", 0.3705, 0.5056, 0.6382], ["Nb", 0.2036, 0.5701, 0.7375], ["O", 0.5082, 0.7349, 0.9512], ["O", 0.4591, 0.4903, 0.4301], ["O", 0.6061, 0.0377, 0.6095], ["Ta", 0.1391, 0.5853, 0.9224], ["O", 0.813, 0.2245, 0.8129], ["O", 0.6155, 0.5432, 0.6109], ["O", 0.7324, 0.9927, 0.9525], ["O", 0.0352, 0.2214, 0.9552], ["O", 0.5053, 0.143, 0.7529], ["O", 0.9941, 0.0941, 0.7247], ["O", 0.5158, 0.5321, 0.901], ["O", 0.126, 0.1306, 0.4035], ["O", 0.2525, 0.0979, 0.7597], ["O", 0.8718, 0.3733, 0.985], ["O", 0.0018, 0.5542, 0.5208], ["Nb", 0.7531, 0.1627, 0.8602], ["O", 0.1995, 0.4543, 0.5587], ["O", 0.236, 0.9715, 0.6986], ["O", 0.7673, 0.2083, 0.5057], ["O", 0.1343, 0.6328, 0.6893], ["O", 0.6295, 0.632, 0.4038], ["O", 0.5716, 0.6531, 0.7613], ["O", 0.0088, 0.9251, 0.9169], ["O", 0.7318, 0.9785, 0.48], ["O", 0.021, 0.542, 0.4363], ["O", 0.8734, 0.3747, 0.406], ["O", 0.4111, 0.2519, 0.5983], ["O", 0.1298, 0.3372, 0.8519], ["O", 0.0051, 0.4152, 0.6806], ["Ta", 0.1052, 0.637, 0.476], ["O", 0.8016, 0.0068, 0.8792], ["Ta", 0.3855, 0.3935, 0.4671], ["O", 0.3693, 0.0005, 0.574], ["O", 0.1016, 0.8485, 0.7669], ["O", 0.8903, 0.7563, 0.8153], ["O", 0.9165, 0.2224, 0.8821], ["O", 0.848, 0.4441, 0.5873], ["Ta", 0.8806, 0.9013, 0.4661], ["Nb", 0.9044, 0.1584, 0.5306], ["Nb", 0.3054, 0.5622, 0.5382], ["O", 0.7931, 0.4853, 0.8966], ["O", 0.8778, 0.0853, 0.58], ["O", 0.4657, 0.9183, 0.7512], ["O", 0.2817, 0.2933, 0.434], ["O", 0.0144, 0.6517, 0.8865], ["O", 0.4497, 0.6968, 0.6775], ["O", 0.3785, 0.353, 0.9957], ["Ta", 0.6097, 0.0191, 0.7783], ["O", 0.6377, 0.8209, 0.7033], ["O", 0.4831, 0.0021, 0.6777], ["O", 0.6938, 0.5193, 0.964], ["O", 0.2555, 0.5225, 0.9596], ["Ta", 0.6178, 0.9131, 0.6589], ["Ta", 0.1774, 0.9612, 0.9075], ["Ta", 0.8399, 0.8924, 0.9229], ["O", 0.746, 0.0789, 0.7526], ["O", 0.6784, 0.2579, 0.5922], ["O", 0.5464, 0.1009, 0.5235], ["O", 0.9432, 0.5056, 0.8275]]}, "structure_after_r2scan": {"lattice_angstrom": [[10.88, 0.0, 0.0], [0.0, 10.88, 0.0], [0.0, 0.0, 34.476]], "sites_fractional": [["Si", 0.0229, 0.0327, 0.3871], ["Si", 0.2253, 0.2316, 0.3946], ["Si", 0.9724, 0.4796, 0.3964], ["Si", 0.267, 0.7762, 0.3953], ["Si", 0.4745, 0.9781, 0.3971], ["Si", 0.7725, 0.271, 0.3943], ["Si", 0.5243, 0.5346, 0.3904], ["Si", 0.7297, 0.7332, 0.3932], ["Si", 0.1228, 0.3801, 0.3573], ["Si", 0.3746, 0.1261, 0.3576], ["Si", 0.1272, 0.8778, 0.3544], ["Si", 0.3723, 0.6338, 0.3549], ["Si", 0.6257, 0.3771, 0.3565], ["Si", 0.8743, 0.1353, 0.352], ["Si", 0.6225, 0.88, 0.3568], ["Si", 0.8741, 0.6249, 0.356], ["Si", 0.004, 0.2565, 0.3144], ["Si", 0.2534, 0.0024, 0.3153], ["Si", 0.0003, 0.7495, 0.3162], ["Si", 0.2499, 0.5016, 0.3166], ["Si", 0.5002, 0.2502, 0.317], ["Si", 0.7492, 0.0011, 0.316], ["Si", 0.5014, 0.7544, 0.3153], ["Si", 0.7503, 0.5002, 0.3155], ["Si", 0.125, 0.125, 0.2761], ["Si", 0.375, 0.375, 0.2761], ["Si", 0.125, 0.625, 0.2761], ["Si", 0.375, 0.875, 0.2761], ["Si", 0.625, 0.125, 0.2761], ["Si", 0.875, 0.375, 0.2761], ["Si", 0.625, 0.625, 0.2761], ["Si", 0.875, 0.875, 0.2761], ["Si", 0.0, 0.0, 0.2367], ["Si", 0.25, 0.25, 0.2367], ["Si", 0.0, 0.5, 0.2367], ["Si", 0.25, 0.75, 0.2367], ["Si", 0.5, 0.0, 0.2367], ["Si", 0.75, 0.25, 0.2367], ["Si", 0.5, 0.5, 0.2367], ["Si", 0.75, 0.75, 0.2367], ["Si", 0.125, 0.375, 0.1972], ["Si", 0.375, 0.125, 0.1972], ["Si", 0.125, 0.875, 0.1972], ["Si", 0.375, 0.625, 0.1972], ["Si", 0.625, 0.375, 0.1972], ["Si", 0.875, 0.125, 0.1972], ["Si", 0.625, 0.875, 0.1972], ["Si", 0.875, 0.625, 0.1972], ["Si", 0.0, 0.25, 0.1578], ["Si", 0.25, 0.0, 0.1578], ["Si", 0.0, 0.75, 0.1578], ["Si", 0.25, 0.5, 0.1578], ["Si", 0.5, 0.25, 0.1578], ["Si", 0.75, 0.0, 0.1578], ["Si", 0.5, 0.75, 0.1578], ["Si", 0.75, 0.5, 0.1578], ["Si", 0.125, 0.125, 0.1183], ["Si", 0.375, 0.375, 0.1183], ["Si", 0.125, 0.625, 0.1183], ["Si", 0.375, 0.875, 0.1183], ["Si", 0.625, 0.125, 0.1183], ["Si", 0.875, 0.375, 0.1183], ["Si", 0.625, 0.625, 0.1183], ["Si", 0.875, 0.875, 0.1183], ["Si", 0.9976, 0.9996, 0.0779], ["Si", 0.2497, 0.2472, 0.0781], ["Si", 0.0041, 0.4966, 0.0787], ["Si", 0.2493, 0.7466, 0.0787], ["Si", 0.4998, 0.998, 0.0784], ["Si", 0.7548, 0.2448, 0.0795], ["Si", 0.5043, 0.5, 0.0802], ["Si", 0.752, 0.748, 0.0774], ["Si", 0.1269, 0.3728, 0.0375], ["Si", 0.3789, 0.1275, 0.0386], ["Si", 0.1186, 0.8691, 0.0396], ["Si", 0.3813, 0.6223, 0.0405], ["Si", 0.6277, 0.3708, 0.043], ["Si", 0.8722, 0.1202, 0.0362], ["Si", 0.6248, 0.8719, 0.0377], ["Si", 0.8784, 0.6177, 0.0391], ["Si", 0.9802, 0.2669, 0.9989], ["Si", 0.2687, 0.9756, 0.0052], ["Si", 0.995, 0.7436, 0.9985], ["Si", 0.2917, 0.4669, 0.0036], ["Si", 0.5088, 0.2582, 0.9995], ["Si", 0.7074, 0.0305, 0.9995], ["Si", 0.4767, 0.7685, 0.9997], ["Si", 0.7714, 0.4681, 0.0037], ["O", 0.9658, 0.0313, 0.5004], ["O", 0.8094, 0.2518, 0.6525], ["O", 0.6058, 0.1351, 0.9931], ["O", 0.3928, 0.6458, 0.5741], ["O", 0.1843, 0.1213, 0.894], ["O", 0.5061, 0.7592, 0.8677], ["Ta", 0.9118, 0.17, 0.7652], ["O", 0.3652, 0.1943, 0.6878], ["O", 0.7966, 0.7448, 0.8957], ["Nb", 0.3841, 0.3306, 0.6519], ["Nb", 0.9046, 0.4646, 0.7156], ["O", 0.2056, 0.6892, 0.519], ["Nb", 0.1555, 0.5029, 0.6485], ["O", 0.5277, 0.0314, 0.4383], ["O", 0.7234, 0.5928, 0.8269], ["O", 0.0036, 0.2981, 0.5403], ["Ta", 0.7162, 0.3999, 0.6306], ["O", 0.6348, 0.0729, 0.8249], ["O", 0.2006, 0.722, 0.4349], ["O", 0.6711, 0.2697, 0.8863], ["Nb", 0.4972, 0.7353, 0.7268], ["O", 0.0592, 0.4852, 0.7471], ["O", 0.9775, 0.0179, 0.7976], ["Nb", 0.3969, 0.0589, 0.718], ["O", 0.7868, 0.7893, 0.4334], ["O", 0.4227, 0.4439, 0.518], ["O", 0.8475, 0.6073, 0.7446], ["O", 0.3031, 0.8385, 0.9124], ["O", 0.2042, 0.3385, 0.6425], ["Ta", 0.4814, 0.6333, 0.6206], ["O", 0.8839, 0.8102, 0.974], ["O", 0.5549, 0.3632, 0.6576], ["O", 0.1305, 0.8921, 0.8556], ["O", 0.5085, 0.2679, 0.4683], ["O", 0.696, 0.8474, 0.7848], ["Ta", 0.7506, 0.6823, 0.7835], ["O", 0.3178, 0.424, 0.7102], ["O", 0.7794, 0.4841, 0.6749], ["O", 0.5521, 0.3125, 0.9542], ["O", 0.3716, 0.8747, 0.4097], ["O", 0.776, 0.9862, 0.6534], ["Ta", 0.6342, 0.4185, 0.9216], ["O", 0.9502, 0.9757, 0.4247], ["Nb", 0.1441, 0.98, 0.7388], ["Nb", 0.7663, 0.1278, 0.619], ["O", 0.0839, 0.4199, 0.9227], ["O", 0.3718, 0.8735, 0.9939], ["O", 0.9875, 0.7728, 0.482], ["Nb", 0.9989, 0.4617, 0.5632], ["O", 0.7196, 0.1968, 0.4317], ["O", 0.052, 0.2612, 0.7818], ["O", 0.2377, 0.4866, 0.7926], ["Nb", 0.4854, 0.1154, 0.5759], ["O", 0.8589, 0.3134, 0.7361], ["Ta", 0.0281, 0.8673, 0.815], ["Ta", 0.0912, 0.4085, 0.809], ["O", 0.3456, 0.6745, 0.7462], ["Nb", 0.0713, 0.2533, 0.9038], ["O", 0.5769, 0.7839, 0.617], ["Ta", 0.6239, 0.1263, 0.4734], ["O", 0.2733, 0.6108, 0.889], ["O", 0.2356, 0.5009, 0.4804], ["Nb", 0.4287, 0.6927, 0.9053], ["O", 0.2069, 0.01, 0.963], ["Nb", 0.8634, 0.6015, 0.8672], ["O", 0.0819, 0.6822, 0.9647], ["O", 0.0635, 0.5645, 0.6075], ["O", 0.3515, 0.5111, 0.6365], ["Nb", 0.238, 0.537, 0.7379], ["O", 0.5077, 0.7277, 0.9549], ["O", 0.4558, 0.4917, 0.4311], ["O", 0.6075, 0.0347, 0.6084], ["Ta", 0.1475, 0.5785, 0.9245], ["O", 0.8285, 0.2117, 0.8123], ["O", 0.6122, 0.5338, 0.6093], ["O", 0.7354, 0.9841, 0.9545], ["O", 0.0336, 0.2138, 0.9571], ["O", 0.5148, 0.1254, 0.7509], ["O", 0.011, 0.0796, 0.7252], ["O", 0.5186, 0.5242, 0.9032], ["O", 0.1219, 0.1281, 0.4064], ["O", 0.2639, 0.0767, 0.7599], ["O", 0.8734, 0.3681, 0.9871], ["O", 0.99, 0.5544, 0.5211], ["Nb", 0.764, 0.1552, 0.8605], ["O", 0.19, 0.4481, 0.5609], ["O", 0.2494, 0.9449, 0.6995], ["O", 0.7643, 0.211, 0.5076], ["O", 0.1709, 0.615, 0.69], ["O", 0.6274, 0.6309, 0.4066], ["O", 0.5993, 0.6363, 0.7561], ["O", 0.0105, 0.9206, 0.9201], ["O", 0.7319, 0.98, 0.4829], ["O", 0.0205, 0.5421, 0.4369], ["O", 0.8733, 0.3731, 0.4094], ["O", 0.4079, 0.2512, 0.6048], ["O", 0.1359, 0.3346, 0.8549], ["O", 0.0137, 0.4372, 0.6748], ["Ta", 0.1065, 0.6428, 0.4737], ["O", 0.8063, 0.0018, 0.8807], ["Ta", 0.385, 0.3863, 0.4658], ["O", 0.3712, 0.0088, 0.5767], ["O", 0.1218, 0.8329, 0.77], ["O", 0.9018, 0.7484, 0.8167], ["O", 0.9211, 0.2184, 0.8835], ["O", 0.8476, 0.4404, 0.592], ["Ta", 0.8771, 0.8991, 0.4656], ["Nb", 0.906, 0.1597, 0.5285], ["Nb", 0.2955, 0.5509, 0.5363], ["O", 0.7974, 0.4789, 0.8953], ["O", 0.8786, 0.0941, 0.5793], ["O", 0.4807, 0.8992, 0.7488], ["O", 0.2749, 0.2879, 0.436], ["O", 0.0182, 0.6369, 0.8881], ["O", 0.4589, 0.6852, 0.6755], ["O", 0.3809, 0.3515, 0.9965], ["Ta", 0.6257, 0.0073, 0.7763], ["O", 0.651, 0.8088, 0.6989], ["O", 0.4917, 0.9863, 0.6759], ["O", 0.6995, 0.5107, 0.9638], ["O", 0.2715, 0.5304, 0.9611], ["Ta", 0.6237, 0.9002, 0.6547], ["Ta", 0.1798, 0.9546, 0.9118], ["Ta", 0.8418, 0.8836, 0.9252], ["O", 0.7616, 0.071, 0.7519], ["O", 0.6677, 0.2562, 0.5957], ["O", 0.5423, 0.1107, 0.5243], ["O", 0.9591, 0.5013, 0.8259]]}, "definitions": "The barrier for holes is the channel's valence edge less the insulator's, and that for electrons is the insulator's conduction edge less the channel's. By our own rule, the glass's valence edge passes over one filled level for every 20 anions, which in oxides usually puts it 0.2 to 0.7 eV under the highest, and with nitrogen can put it further. Its conduction edge passes over up to as many empty levels that are spread over fewer than ten atoms.", "run_times": ["r²SCAN and HSE06 on the channel's crystal in our DFT code (8 atoms): 26 s on 16 vCPUs (Intel Xeon).", "melt, quench and vibrations of the glass with PET-MAD, 6 runs (98 atoms): 1,525 to 1,622 s each on 4 vCPUs (AMD EPYC).", "r²SCAN relaxation of the glass in our DFT code, 6 runs (98 atoms): 204 to 607 s each on 16 vCPUs (AMD EPYC, Intel Xeon).", "levels of the glass in our DFT code, once with HSE06 and twice with dielectric-dependent PBE0, 6 runs (98 atoms): 235 to 574 s each on 16 vCPUs (AMD EPYC, Intel Xeon).", "melt and quench of the insulator on the channel with PET-MAD, 10 runs (216 atoms): 1,036 to 6,922 s each on 16 vCPUs (AMD EPYC).", "r²SCAN relaxation of the stack in our DFT code, 10 runs (216 atoms): 163 to 424 s each on 16 vCPUs (AMD EPYC, Intel Xeon)."]}